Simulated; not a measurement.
{"formula": "NiPdPt2", "space_group": "R-3m", "property": "relaxed structure and formation energy", "method": {"name": "r²SCAN", "program": "dft", "known_error": "On magnetic metals in our tests, it missed measured formation enthalpies by 0.08 eV per atom and volumes by 2% on average. Its competing phases and elements may have used any of our builds. Put on one zero, their energies agreed within 0.13 meV per atom in nine of ten, but about one magnetic run in fifty ended in another state."}, "notes": ["A learned potential took the relaxation's first steps, and DFT finished it. No distortion of lower symmetry was looked for, except any that an order of spins or orbitals brings, so the crystal may be unstable against one.", "The values with spin–orbit coupling rest on a further run, with no atom moved and the spins started along c. All the others leave it out.", "The hull is built from a list of measured and predicted phases of these elements, in the same method. Most of those were relaxed by a learned potential and then loosely by DFT, which in a few left the potential's cell as it was.", "In our tests the cohesive energies of 22 transition metals missed by 0.4 eV per atom on average, and a compound carries its elements' errors in proportion.", "The states at the Fermi level are averaged over about 0.1 eV.", "The formation energy is relative to ferromagnetic fcc Ni, fcc Pd (ferromagnetic in r²SCAN, unlike the real metal; the moments lower that metal by about 10 meV per Pd atom) and fcc Pt.", "r²SCAN can give a metal moments that are too large, or that the real one lacks, and can choose the wrong order."], "values": {"formation_energy_eV_per_atom": -0.122, "energy_above_hull_meV_per_atom": 0, "cohesive_energy_eV_per_atom": 5.15, "band_gap_eV": 0.0, "states_at_fermi_level_per_eV_per_atom": 0.58, "unenhanced_sommerfeld_coefficient_mJ_per_K2_per_mol_of_atoms": 1.37, "density_g_per_cm3": 16.13, "volume_Å3_per_atom": 14.29, "magnetic_order": "ferromagnetic", "kind_of_order_is_decided_in_this_method": true, "net_moment_μB_per_formula_unit": 1.92, "formation_energy_with_spin_orbit_eV_per_atom": -0.115, "band_gap_with_spin_orbit_eV": 0.0, "states_at_fermi_level_with_spin_orbit_per_eV_per_atom": 0.6, "dimensions_of_bonding": 3, "is_polar": false, "nearest_neighbours_Å": {"Ni–Pt": 2.59, "Pd–Pd": 2.74}, "neighbours": {"Ni": "6 Pt at 2.59 Å and 6 Ni at 2.74 Å [cuboctahedron]", "Pd": "6 Pd at 2.74 Å and 6 Pt at 2.83 Å [cuboctahedron]", "Pt": "3 Ni at 2.59 Å, 6 Pt at 2.74 Å and 3 Pd at 2.83 Å [cuboctahedron]"}, "lowest_mixture_of_other_formulas": [{"formula": "NiPd2Pt2", "space_group": "I4/mmm", "share_of_atoms": 0.625, "formation_energy_eV_per_atom": -0.096, "structure_is_by_analogy": true}, {"formula": "NiPt2", "space_group": "I4/mmm", "share_of_atoms": 0.375, "formation_energy_eV_per_atom": -0.125, "structure_is_from": "Alexandria"}], "energy_above_that_mixture_meV_per_atom": -16}, "structure": {"cell": {"a": 2.737, "c": 26.43}, "sites": [["Ni", "3a", 0, 0, 0], ["Pd", "3b", 0, 0, 0.5], ["Pt", "6c", 0, 0, 0.2556]], "relaxed_in": "r²SCAN", "before_relaxation": {"source": "a calculated one from the Alexandria database", "space_group": "R-3m", "cell": {"a": 2.763, "c": 26.554}, "sites": [["Ni", "3a", 0, 0, 0], ["Pd", "3b", 0, 0, 0.5], ["Pt", "6c", 0, 0, 0.2553]]}}, "notes_on_the_results": {"notes": ["Another structure of this formula, one from Alexandria in space group P4/mmm, lies 3 meV per atom above the crystal, which counts as a tie, and has nearly the same volume."]}, "run_times": {"relaxation_and_ground_state": ["The learned potential PET-OMat, first guess at the structure, which DFT may not use (4 atoms): 9 s on 4 vCPUs (AMD EPYC).", "r²SCAN single point, 7 runs: from 8 s (4 atoms, 169 k-points, spin-polarised) to 21 s (8 atoms, 392 k-points, spin-polarised, light settings) on 4 vCPUs (AMD EPYC), summing to 92 s.", "r²SCAN single point, 6 runs (spin-polarised): from 11 s (8 atoms, 392 k-points, light settings) to 46 s (16 atoms, 400 k-points, light settings) on 16 vCPUs (AMD EPYC), summing to 2.8 min.", "r²SCAN relaxation (4 atoms, 784 k-points, spin-polarised, 6 steps): 23 s on 4 vCPUs (AMD EPYC).", "r²SCAN relaxation, 2 runs (spin-polarised, 5 steps): 13 s (8 atoms, 400 k-points) and 20 s (4 atoms, 3,456 k-points) on 16 vCPUs (AMD EPYC).", "r²SCAN single point with band energies (4 atoms, 3,456 k-points, bands at 338 k-points, spin-polarised): 18 s on 16 vCPUs (AMD EPYC).", "r²SCAN single point with density of states (4 atoms, 2,646 k-points, spin-polarised): 13 s on 16 vCPUs (AMD EPYC).", "r²SCAN+SOC single point with density of states (4 atoms, 2,646 k-points): 37 s on 16 vCPUs (AMD EPYC).", "Together these used 80 vCPU-minutes."]}}